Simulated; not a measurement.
{"conductor": "Mo (bcc)", "boundary": "Σ9 (114)[1-10] symmetric tilt boundary", "disorientation_deg": 38.9, "guest": "Sn", "series": ["The resistance that guests add to the Σ9 (114)[1-10] symmetric tilt boundary of Mo (bcc)", "The resistance that Sn adds to conductors' grain boundaries"], "method": "Landauer transmission at zero bias between two semi-infinite perfect crystals, from plane-wave PAW DFT in our DFT code, in r²SCAN, PBEsol and LAK (the meta-GGA of Lebeda, Aschebrock and Kümmel), all on one structure. The junction's potential comes from a slab of 66 atoms, with about 15 Å or more of each crystal, k-points that span 38 Å or more, a Gaussian smearing of 0.1 eV and no search for lower electronic states. Each crystal's potential comes from a bulk run of its own. The plane waves fade out smoothly around 450 eV in r²SCAN, 300 eV in PBEsol and 570 eV in LAK. The conductance per area, G, is averaged over the electrons' energies at 300 K, with the atoms at rest, and is summed over 1,157 inequivalent k-points in r²SCAN, which the program refined. With G₁ and G₂ the perfect crystals' ballistic conductances, the specific resistance is 1/G − (1/G₁ + 1/G₂)/2, a formula that takes the arriving electrons' directions to be randomised. 1 fΩ m² is 10⁻¹⁵ Ω m². Those sizes and methods are of the cell with 4.75 guests per nm². The clean boundary has the same cutoffs, in its own repeat.", "structure_found_by": "The clean boundary is flat, ordered and at 0 K. 4,079 trials on interatomic potentials, ranked by the learned potential PET-MAD, proposed its forms. r²SCAN relaxed the best in a periodic bicrystal, whose boundaries are about 14 Å apart, and this is the lowest that ended soundly, or the simplest that ties with it. It was then set between two perfect crystals at r²SCAN's lattice, which were held at the offset of that bicrystal's grains, and r²SCAN relaxed the 20 Å between them again, in a slab with about 7 Å or more of each. At 1.19 guests per nm², a learned potential proposed the guest's sites, r²SCAN relaxed 6 of them, and the lowest sound one was taken. Each denser cell starts from that site in a smaller repeat, with no new search, so it needn't be the lowest form at its coverage, and whether it would form wasn't calculated. Every cell was relaxed as a bicrystal with guests at one of its two boundaries, whose grains could part and slide, and then between perfect crystals as the clean one was. The guests are an ordered array, and not a random one. The dilute guest had no moment over 0.1 μB, so no cell has spin.", "tests": "On 15 ordered grain boundaries in 11 conductors, 25 Å of each crystal in the slab changed the resistance by at most 0.5%. Relaxing a region about 10 Å thicker around each of those boundaries changed its resistance by at most 2%. As a second code, SIESTA with TBtrans repeated 200 of our smaller ordered boundaries in PBEsol, on the same structures and by the same formula. Of those, 95 had a guest, and 183 were drawn at random. It gave no result on 2 more. Our DFT code's whole resistance differed from SIESTA's by a median 1.3%, and by at most 20%. In seven null tests, in which the guest was the host's own atom in a shaken supercell, the resistance came within 1.5% of the clean boundary's, and our margin for a real change is twice that. Without the refined run, what the guests add in the main method moved by a median 0.2% of the clean boundary's resistance, and by at most 3%, in 51 cells of 19 cases. A null test at copper's coherent twin was then 3.6% off, so without that run the margin is 7% at a boundary that reflects under a tenth.", "lab_check": "We found no usable measurement of what a known amount of an impurity adds to a boundary's resistance. On elemental metals' clean boundaries this method missed its lab check, as in earlier studies, since real polycrystals resisted up to several times as much.", "the_dilute_site": {"about": "In r²SCAN, PBEsol and RPBE, on r²SCAN's structures, scaled to each method's lattice, at a fixed length and at 0 K. A negative energy favours the boundary over the guest's lowest site in the bulk. In 20 tests, twice the area moved such an energy by about 0.04 eV on average (3 to 6% of the mean size), and by 0.2 eV at most. The lab check above isn't of these energies.", "sort": "in place of Mo", "distance_from_the_boundary's_plane_A": 0.08, "segregation_energy_eV": {"r²SCAN": -1.23, "PBEsol": -1.23, "RPBE": -1.23}}, "by_coverage": [{"guests_per_nm2": 1.19, "guests'_spacing_along_their_rows_and_between_those_A": [8.9, 9.4], "doubts": ["Some of these results are doubtful; see the notes after them."], "results": {"r²SCAN": {"specific_resistance_fOhm_m2": 0.902, "conductance_per_fOhm_m2": 0.583, "perfect_crystal's_ballistic_conductance_per_fOhm_m2": 1.23, "percent_of_channels_reflected": 52.6, "program's_estimate_of_the_k_sum's_error_in_the_conductance_percent": 0.7}, "PBEsol": {"specific_resistance_fOhm_m2": 0.854, "conductance_per_fOhm_m2": 0.6091, "perfect_crystal's_ballistic_conductance_per_fOhm_m2": 1.27, "percent_of_channels_reflected": 52.0, "program's_estimate_of_the_k_sum's_error_in_the_conductance_percent": 0.7}, "LAK": {"specific_resistance_fOhm_m2": 0.961, "conductance_per_fOhm_m2": 0.554, "perfect_crystal's_ballistic_conductance_per_fOhm_m2": 1.18, "percent_of_channels_reflected": 53.2, "program's_estimate_of_the_k_sum's_error_in_the_conductance_percent": 0.9}}, "clean_boundary's_specific_resistance_fOhm_m2": {"r²SCAN": 0.891, "PBEsol": 0.839, "LAK": 0.959}, "added_resistance_fOhm_m2": {"r²SCAN": 0.011, "PBEsol": 0.015, "LAK": 0.002}, "added_as_percent_of_the_clean": {"r²SCAN": 1, "PBEsol": 2, "LAK": 0}, "agreement": "The change is within our margin of 3% in every method.", "in_r²SCAN": {"guest's_neighbours_within_1.25_times_its_shortest_bonds_A": {"Mo": [2.81, 3.0, 3.05, 3.07, 3.07, 3.11, 3.11, 3.11, 3.11, 3.14, 3.19, 3.31, 3.31, 3.36, 3.36]}, "widening_over_the_clean_boundary_A": 0.05, "grains'_slide_from_the_start_A": 0.04, "largest_change_in_a_distance_under_3.5_A_from_the_start_A": 0.03, "guest's_Bader_charge_e": -0.05}, "notes_on_the_results": {"doubts": ["In r²SCAN and PBEsol and LAK this cell or the clean one lacks the second, refined self-consistent run, so their difference is less sure."]}}, {"guests_per_nm2": 2.37, "guests'_spacing_along_their_rows_and_between_those_A": [5.2, 8.1], "doubts": ["Some of these results are doubtful; see the notes after them."], "results": {"r²SCAN": {"specific_resistance_fOhm_m2": 0.928, "conductance_per_fOhm_m2": 0.5741, "perfect_crystal's_ballistic_conductance_per_fOhm_m2": 1.23, "percent_of_channels_reflected": 53.3, "program's_estimate_of_the_k_sum's_error_in_the_conductance_percent": 0.7}, "PBEsol": {"specific_resistance_fOhm_m2": 0.878, "conductance_per_fOhm_m2": 0.5997, "perfect_crystal's_ballistic_conductance_per_fOhm_m2": 1.27, "percent_of_channels_reflected": 52.7, "program's_estimate_of_the_k_sum's_error_in_the_conductance_percent": 0.8}, "LAK": {"specific_resistance_fOhm_m2": 0.988, "conductance_per_fOhm_m2": 0.5456, "perfect_crystal's_ballistic_conductance_per_fOhm_m2": 1.18, "percent_of_channels_reflected": 53.9, "program's_estimate_of_the_k_sum's_error_in_the_conductance_percent": 0.7}}, "clean_boundary's_specific_resistance_fOhm_m2": {"r²SCAN": 0.891, "PBEsol": 0.839, "LAK": 0.959}, "added_resistance_fOhm_m2": {"r²SCAN": 0.037, "PBEsol": 0.039, "LAK": 0.029}, "added_as_percent_of_the_clean": {"r²SCAN": 4, "PBEsol": 5, "LAK": 3}, "agreement": "All 3 methods with a value have it raise the resistance, by 3% to 5%.", "in_r²SCAN": {"guest's_neighbours_within_1.25_times_its_shortest_bonds_A": {"Mo": [2.78, 2.99, 3.02, 3.02, 3.06, 3.11, 3.11, 3.14, 3.14, 3.19, 3.2, 3.32, 3.33, 3.34, 3.35]}, "widening_over_the_clean_boundary_A": 0.11, "grains'_slide_from_the_start_A": 0.13, "largest_change_in_a_distance_under_3.5_A_from_the_start_A": 0.32, "guest's_Bader_charge_e": -0.02}, "notes_on_the_results": {"doubts": ["In r²SCAN and PBEsol and LAK this cell or the clean one lacks the second, refined self-consistent run, so their difference is less sure."]}}, {"guests_per_nm2": 4.75, "guests'_spacing_along_their_rows_and_between_those_A": [4.5, 4.7], "doubts": ["Some of these results are doubtful; see the notes after them."], "results": {"r²SCAN": {"specific_resistance_fOhm_m2": 1.16, "conductance_per_fOhm_m2": 0.5057, "perfect_crystal's_ballistic_conductance_per_fOhm_m2": 1.23, "percent_of_channels_reflected": 58.9, "program's_estimate_of_the_k_sum's_error_in_the_conductance_percent": 0.7}, "PBEsol": {"specific_resistance_fOhm_m2": 1.12, "conductance_per_fOhm_m2": 0.5235, "perfect_crystal's_ballistic_conductance_per_fOhm_m2": 1.27, "percent_of_channels_reflected": 58.6, "program's_estimate_of_the_k_sum's_error_in_the_conductance_percent": 0.7}, "LAK": {"specific_resistance_fOhm_m2": 1.22, "conductance_per_fOhm_m2": 0.4853, "perfect_crystal's_ballistic_conductance_per_fOhm_m2": 1.18, "percent_of_channels_reflected": 59.0, "program's_estimate_of_the_k_sum's_error_in_the_conductance_percent": 0.7}}, "clean_boundary's_specific_resistance_fOhm_m2": {"r²SCAN": 0.891, "PBEsol": 0.839, "LAK": 0.959}, "added_resistance_fOhm_m2": {"r²SCAN": 0.273, "PBEsol": 0.281, "LAK": 0.257}, "added_as_percent_of_the_clean": {"r²SCAN": 31, "PBEsol": 34, "LAK": 27}, "agreement": "All 3 methods with a value have it raise the resistance, by 27% to 34%.", "in_r²SCAN": {"guest's_neighbours_within_1.25_times_its_shortest_bonds_A": {"Mo": [2.76, 2.97, 2.97, 3.05, 3.05, 3.14, 3.14, 3.14, 3.14, 3.22, 3.22, 3.32, 3.32, 3.32, 3.32]}, "widening_over_the_clean_boundary_A": 0.2, "grains'_slide_from_the_start_A": 0.1, "largest_change_in_a_distance_under_3.5_A_from_the_start_A": 0.12, "guest's_Bader_charge_e": 0.01}, "notes_on_the_results": {"doubts": ["In r²SCAN and PBEsol and LAK this cell or the clean one lacks the second, refined self-consistent run, so their difference is less sure."]}}], "the_boundary": {"about": "In r²SCAN, for the clean boundary in the periodic bicrystal. A bond joins atoms within 3.8 Å. An atom is disturbed if its neighbours lie, as a root mean square, over a tenth of the shortest bond from their places in either grain.", "lattice_constants_A": [3.151, 3.151, 3.151], "energy_J_m2": 2.092, "excess_volume_A3_per_A2": 0.28, "repeat's_area_A2": 21.1, "the_boundary's_plane_is": "no mirror or glide plane", "disturbed_atoms_per_nm2": 28.5, "net_bonds_missing_per_nm2": 14.2, "shortest_distances_A": {"bicrystal": {"Mo–Mo": 2.55}, "bulk": {"Mo–Mo": 2.73}}}, "structure_at_4.75_guests_per_nm2": {"guest's_place_among_the_atoms_between_counted_from_0": 12, "repeat_in_the_plane_A": [[4.4559, 0.0, 0.0], [-2.2279, 4.7262, 0.0]], "lower_crystal": {"fills_the_heights_below_A": 3.953, "vectors_A": [[-4.4559, 0.0, 0.0], [-2.2279, -4.7262, 0.0], [2.2279, 2.1005, 0.7426]], "atoms_A": [["Mo", -1.114, 3.738, 6.552]]}, "atoms_between_A": [["Mo", 3.342, 2.157, 4.327], ["Mo", 1.114, 4.257, 5.06], ["Mo", 1.114, 1.631, 5.806], ["Mo", -1.114, 3.731, 6.541], ["Mo", 3.342, 1.1, 7.318], ["Mo", 1.114, 3.209, 8.026], ["Mo", 1.114, 0.592, 8.772], ["Mo", -1.114, 2.694, 9.501], ["Mo", 3.342, 0.035, 10.297], ["Mo", 1.114, 2.154, 10.985], ["Mo", -1.114, 4.2, 11.688], ["Mo", 3.342, 1.632, 12.424], ["Sn", 1.114, 3.65, 13.832], ["Mo", 1.115, 0.885, 13.833], ["Mo", 3.342, 1.629, 15.243], ["Mo", -1.114, 4.197, 15.978], ["Mo", 1.114, 2.15, 16.682], ["Mo", 3.342, 0.031, 17.369], ["Mo", -1.114, 2.69, 18.165], ["Mo", 1.114, 0.587, 18.894], ["Mo", 1.114, 3.204, 19.641], ["Mo", 3.342, 1.095, 20.348], ["Mo", -1.114, 3.726, 21.126], ["Mo", 1.114, 1.625, 21.861], ["Mo", 1.114, 4.251, 22.607], ["Mo", 3.342, 2.151, 23.34]], "upper_crystal": {"fills_the_heights_above_A": 23.713, "vectors_A": [[4.4559, 0.0, 0.0], [2.2279, 4.7262, 0.0], [-2.2279, -2.1005, 0.7426]], "atoms_A": [["Mo", 3.342, 1.106, 20.372]]}}, "run_times": ["r²SCAN relaxation between two leads, in our DFT code, 2 runs (44 atoms): 60 to 147 s each on 16 vCPUs (AMD EPYC, AMD EPYC 9755).", "r²SCAN relaxation of a bicrystal and its third vector, in our DFT code (144 atoms): 342 s on 32 vCPUs (AMD EPYC 9755).", "r²SCAN relaxation of a bicrystal and its third vector, in our DFT code (144 atoms): 19 s on one H200.", "r²SCAN relaxation between two leads, in our DFT code, 2 runs (88 to 176 atoms): 277 to 730 s each on 32 vCPUs (AMD EPYC 9755).", "r²SCAN transmission in our DFT code, 2 runs (132 to 264 atoms): 3,109 to 7,473 s each on 32 vCPUs (AMD EPYC 9755, Intel Xeon).", "PBEsol transmission in our DFT code, 2 runs (132 to 264 atoms): 3,541 to 6,440 s each on 32 vCPUs (AMD EPYC 9755).", "LAK transmission in our DFT code, 2 runs (132 to 264 atoms): 3,226 to 16,498 s each on 32 vCPUs (AMD EPYC).", "r²SCAN transmission in our DFT code, 2 runs (66 atoms): 941 to 2,509 s each on 16 vCPUs (AMD EPYC 9755, Intel Xeon).", "PBEsol transmission in our DFT code, 2 runs (66 atoms): 821 to 1,670 s each on 16 vCPUs (AMD EPYC 9755, Intel Xeon).", "LAK transmission in our DFT code, 2 runs (66 atoms): 818 to 2,310 s each on 16 vCPUs (AMD EPYC, Intel Xeon 6975P-C).", "r²SCAN relaxation of a bicrystal and its third vector, in our DFT code, 4 runs (36 to 72 atoms): 40 to 152 s each on 16 vCPUs (AMD EPYC, Intel Xeon 6975P-C)."]}